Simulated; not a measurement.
{"step": "BH3* + Cl* → BH2* + HCl*", "face": "Cu(111)", "about": "Part of a network of reactions for the thermal atomic layer deposition of Cu on itself. The slab was cut from the crystal at rev-vdW-DF2's lattice (a = 3.608 Å), and is 6.2 Å thick, with its lowest 50% of atoms held. In rev-vdW-DF2's tests of this slab with Cl, CO and an adatom, a finer k-mesh than the energies' moved an energy of adsorption by up to 0.02 eV (1.4%), a wider cell (where the site was the same) by 0.03 eV (2.2%), and more held layers by 0.04 eV (3.0%), where the percentages are of those energies' mean size.", "method": "Plane-wave PAW DFT in our DFT code. rev-vdW-DF2 made the structures and vibrations, from starts that learned potentials proposed, and r²SCAN+rVV10, optB88-vdW and RPBE are single points on those structures. optB88-vdW is close kin to rev-vdW-DF2, so their agreement shows little, and RPBE has no dispersion, so it binds large fragments too weakly. A star marks what is adsorbed. Each fragment is alone in its cell on a clean face, where a film that grows is crowded and rough. Energies are electronic, with no zero-point energy unless they say so. The slab is Cu64, with its lowest 32 atoms held, in a cell of 0.90 nm² by 22.5 Å, with a dipole correction. Its k-mesh is 2×2 shifted for structures and 4×4 shifted for energies, which are extrapolated from a Gaussian smearing of 0.2 eV. Each energy had a search for lower electronic states. rev-vdW-DF2's also tested for a magnet, and the other methods have spin only where it found one. Wavenumbers are with the slab held still, so by the reduced mass the stretch of a bond to one of its atoms is too low, by up to about half where that atom is much the lighter. Reactants and products are each at their lowest found, and apart, from runs that aren't among those timed here. Atoms count as bonded within 1.22 times the sum of their covalent radii plus 0.1 Å, and hollows of different stacking aren't told apart.", "search": "The learned potential PET-MAD began 18 scans and 40 guesses with the bonds half made, and refined the lowest, which it also tried at 24 other places. Another learned potential climbed from 32 copies of the lowest tops. DFT tried 2 of the lowest paths, and a lower one may exist. Moves between sites and conformers are taken to be faster than the step. One calculator jumped between all these structures, which is the likely cause of any warning on its trajectory's energy.", "known_errors": ["Against 15 barriers of small molecules on Ru, Rh, Ir and NiAl, derived from measurements (three are those of functionals that match molecular beams, one of them RPBE), the mean absolute error was 0.41 eV (46% of the mean size) in rev-vdW-DF2, 0.50 (55%) in r²SCAN+rVV10, 0.35 (39%) in optB88-vdW and 0.16 (18%) in RPBE. On average rev-vdW-DF2 put the 7 from the gas 0.56 eV (77%) too low, the 5 splittings on the surface 0.29 eV (31%) too low and the 3 recombinations 0.28 eV (22%) too high. In rev-vdW-DF2, 29 differences between them of over 0.2 eV (0.87 on average) were 58% off, and 86% had the right sign. So rev-vdW-DF2 missed our pass mark (0.2 eV and 25%, with differences under 50% off and 85% right in sign). RPBE met it. Trends between faces are barely tested. No measured case had a halogen, a precursor or a large ligand, or was on Mo or a silicide.", "A random 162 steps were searched again on PET-MAD alone, about three times as hard and from another seed. In rev-vdW-DF2 its top was over 0.1 eV lower (about 14% of a typical barrier) in 24, and that much higher in 11. Only 10 of the lower ones were converged saddles that lead to the products, and those were at most 0.5 eV lower.", "As a test of the program alone, VASP made r²SCAN+rVV10 single points on the same structures for 1099 steps of smaller fragments without spin. Its barriers differed from our DFT code's by a mean 0.004 eV (0.6% of their mean size), and by at most 0.03."], "outcome": "The top is a saddle that was converged on DFT's forces, with a negative curvature along its mode. DFT relaxations from its two sides gave the structures before and after it. Those could stop at 0.05 eV/Å, so either may be a shelf and no true minimum.", "top_above_the_reactants_eV": {"rev-vdW-DF2": 1.64, "r²SCAN+rVV10": 1.93, "optB88-vdW": 1.65, "RPBE": 1.47, "range": "0.46 eV, 28% of their mean size (0.29 eV without RPBE)"}, "reaction_energy_eV": {"rev-vdW-DF2": 1.58, "r²SCAN+rVV10": 1.95, "optB88-vdW": 1.56, "RPBE": 1.17, "range": "0.78 eV, 50% of their mean size (0.39 eV without RPBE)", "signs": "agree"}, "rates": {"about": "By transition-state theory, at kT/h over the highest in free energy of the top and the two sides, with no tunnelling, diffusion or count of equivalent paths. Where two fragments meet, a constant is per site, and is to be multiplied by both coverages. The adsorbate's atoms vibrate harmonically on a rigid slab, with imaginary modes and those under 50 cm⁻¹ raised to that, which understates the entropy of what is loosely bound.", "°C": [200, 300, 400], "forward": {"rev-vdW-DF2_zero_point_change_to_the_top_eV": -0.14, "rev-vdW-DF2_prefactor_over_the_top_at_300_°C_per_s": "2.5e+13", "log10_rate_constant_per_s": {"rev-vdW-DF2": [-2.6, 0.3, 2.3], "r²SCAN+rVV10": [-5.7, -2.3, 0.1], "optB88-vdW": [-2.7, 0.2, 2.2], "RPBE": [-0.8, 1.7, 3.5], "range": [4.9, 4.0, 3.4], "range_without_RPBE": [3.1, 2.6, 2.2]}}, "backward": {"rev-vdW-DF2_zero_point_change_to_the_top_eV": -0.06, "rev-vdW-DF2_prefactor_over_the_top_at_300_°C_per_s": "2.0e+11", "log10_rate_constant_per_s": {"rev-vdW-DF2": [11.4, 11.3, 11.3], "r²SCAN+rVV10": [12.2, 12.0, 11.9], "optB88-vdW": [11.0, 11.0, 11.1], "RPBE": [8.8, 9.2, 9.5], "range": [3.4, 2.8, 2.4], "range_without_RPBE": [1.2, 1.0, 0.8]}}}, "in_rev-vdW-DF2": {"apart": {"BH3*": "B to 3 Cu", "Cl*": "Cl to 3 Cu", "BH2*": "B to 3 Cu; H to 1 Cu", "HCl*": "no bond to the slab"}, "along_the_path": {"before": {"eV_against_the_top_on_the_structures_mesh": -1.68, "parting_B1–H4_Å": 1.24, "forming_H4–Cl5_Å": 3.12, "bonded": "B to 3 Cu; Cl to 3 Cu"}, "top": {"eV_against_the_top_on_the_structures_mesh": 0.0, "parting_B1–H4_Å": 1.93, "forming_H4–Cl5_Å": 1.48, "bonded": "B to 3 Cu; H to 1 Cu; Cl to 1 Cu"}, "after": {"eV_against_the_top_on_the_structures_mesh": -0.1, "parting_B1–H4_Å": 2.64, "forming_H4–Cl5_Å": 1.31, "bonded": "B to 3 Cu; H to 1 Cu"}}, "at_the_top": {"bonds_to_the_slab_Å": {"B1–Cu(s)": [2.06, 2.09, 2.13], "H2–Cu(s)": [1.75], "Cl5–Cu(s)": [2.51]}, "own_bonds_Å": {"B1–H2": 1.27, "B1–H3": 1.21, "H4–Cl5": 1.48}, "bader_charge_e": -0.42, "bader_charges_e": {"B1": 0.79, "H2": -0.5, "H3": -0.54, "H4": 0.21, "Cl5": -0.38}, "work_function_eV": {"clean": 5.02, "with_it": 5.18}, "d_band_centre_of_the_bonded_atoms_when_clean_eV": -2.44, "largest_move_of_a_slab_atom_Å": 0.09, "wavenumbers_cm-1": "537i 36 89 184 263 325 409 426 508 588 618 827 1184 2009 2504", "structure_Å": "B1 0.00 0.00 1.52; H2 0.08 -1.24 1.81; H3 -0.41 0.59 2.49; H4 1.83 0.54 1.84; Cl5 3.14 0.73 2.49; Cu(s) -0.02 -1.48 0.08; Cu(s) -1.31 0.80 0.05; Cu(s) 1.22 0.79 0.02; Cu(s) 3.83 0.79 0.07"}}, "run_times": ["a search for a fragment's poses with the learned potential PET-MAD (68 atoms): 150 s on 16 vCPUs (Intel Xeon).", "a search for a step's saddles with the learned potential PET-MAD (69 atoms): 1,349 s on 16 vCPUs (AMD EPYC).", "rev-vdW-DF2 search for a saddle and its ends in our DFT code, with the learned potential PET-MAD choosing the steps (69 atoms): 599 s on 16 vCPUs (AMD EPYC).", "rev-vdW-DF2 relaxation of a slab in our DFT code (64 atoms): 33 s on 16 vCPUs (AMD EPYC).", "rev-vdW-DF2 single point on a slab in our DFT code, with a search for lower electronic states, 3 runs (64 to 69 atoms): 61 to 465 s each on 16 vCPUs (AMD EPYC, Intel Xeon).", "r²SCAN+rVV10 single point on a slab in our DFT code, with a search for lower electronic states, 2 runs (64 to 69 atoms): 156 to 178 s each on 16 vCPUs (AMD EPYC).", "optB88-vdW single point on a slab in our DFT code, with a search for lower electronic states, 2 runs (64 to 69 atoms): 51 to 72 s each on 16 vCPUs (AMD EPYC).", "RPBE single point on a slab in our DFT code, with a search for lower electronic states, 2 runs (64 to 69 atoms): 42 to 97 s each on 16 vCPUs (AMD EPYC, Intel Xeon).", "searches for saddles and their ends with a learned potential, and not DFT (69 atoms): 29 s on one shared H100.", "rev-vdW-DF2 force constants of an adsorbate by finite differences in our DFT code (69 atoms): 398 s on 16 vCPUs (AMD EPYC)."]}